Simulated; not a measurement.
{"formula": "Y3In", "space_group": "I4/mmm", "property": "a calculation that gave no result", "of": {"calculation": "magnetocrystalline anisotropy", "settings": {"functional": "r2SCAN", "self-consistent": false}}, "method": {"name": "magnetocrystalline anisotropy, for the crystal as relaxed in r²SCAN", "program": "dft"}, "notes": ["The remaining notes are on the crystal's structure and ground state.", "r²SCAN can give a metal moments that are too large, or that the real one lacks, and can choose the wrong order."], "caution": "The crystal's structure or ground state is in some doubt; see the notes after the results.", "structure": {"cell": {"a": 4.828, "c": 19.896}, "sites": [["Y", "4c", 0, 0.5, 0], ["Y", "4d", 0, 0.5, 0.25], ["Y", "4e", 0, 0, 0.1216], ["In", "4e", 0, 0, 0.3756]], "relaxed_in": "r²SCAN", "starting_structure": "a calculated one from the Alexandria database"}, "ground_state": {"method": "r²SCAN", "program": "dft", "energy_above_hull_meV_per_atom": 62, "magnetic_order": "antiferromagnetic"}, "notes_on_the_results": {"notes": ["The anisotropy is not settled, since the spins' response to spin–orbit coupling could not be solved.", "The remaining notes are on the crystal's structure and ground state.", "Another structure of this formula, one from the Materials Project in space group P6_3/mmc, lies 42 meV per atom below the crystal.", "In its magnetic order, a distortion shifts atoms by up to 0.01 Å, which is averaged out in the structure that is given."]}, "run_times": {"this_calculation": ["r²SCAN single point with force-theorem magnetic anisotropy, stopped by an error (8 atoms, 243 k-points, spin-polarised): 89 s on 16 vCPUs (Intel Xeon)."]}}